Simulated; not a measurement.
{"formula": "RbSr2AtO6", "space_group": "R-3", "property": "refractive index and optical absorption", "method": {"name": "r²SCAN by independent particles, moved to HSE06's gap, without excitons, local fields, phonons or spin–orbit coupling", "program": "dft", "known_error": "In our tests on 54 crystals with direct gaps over 1.2 eV, it missed the refractive index measured below the gap by 3% on average, while Abbe numbers were about a quarter too high, and absorption near the edge was often only half the measured."}, "notes": ["If p, d or f levels of At form a band edge, spin–orbit coupling mixes them, which can brighten a weak or forbidden transition, though not one that parity forbids.", "The onsets share the error of HSE06's gap. In our tests on 150 semiconductors to which it gave 1 to 4 eV, HSE06 missed the measured gap by 0.3 eV on average, and was up to about 1 eV too narrow in ionic ones.", "The remaining notes are on the crystal's structure and ground state.", "Nearly all the compounds of At from which the hull is built are copies of like elements' compounds, so a missing competing phase is likelier than usual.", "Spin–orbit coupling, left out unless a result names it, is strong in At. In our r²SCAN tests it raised four astatides' formation energies by 0.2 eV per At atom, lowered KAtF₄'s by as much, and narrowed the astatides' gaps by up to 0.9 eV.", "The gap in r²SCAN is typically 20 to 30% too narrow, by our tests."], "caution": "Some of these results are doubtful; see the notes after them.", "structure": {"cell": {"a": 6.41, "c": 14.934}, "sites": [["Rb", "3a", 0, 0, 0], ["Sr", "6c", 0, 0, 0.2751], ["At", "3b", 0, 0, 0.5], ["O", "18f", 0.0041, 0.2519, 0.4201]], "relaxed_in": "r²SCAN", "starting_structure": "a guess, made by putting other elements into another crystal's structure, with its cell estimated from like compounds, by learned potentials and a fit to DFT's volumes"}, "values": {"refractive_index_at_long_wavelengths": 1.82, "electronic_permittivity": 3.31, "refractive_index_at_589_nm": 1.86, "refractive_index_at_589_nm_by_polarisation": {"across c": 1.85, "along c": 1.88}, "birefringence_at_long_wavelengths": 0.022, "birefringence_at_589_nm": 0.027, "abbe_number": 23, "onset_of_direct_absorption_at_1_per_μm_eV": 3.5, "onset_above_band_gap_eV": 0.53, "onset_of_direct_absorption_at_10_per_μm_eV": 4.15, "direct_absorption_at_589_nm_per_μm": 0, "efficiency_of_an_ideal_solar_cell_0.5_μm_thick_by_direct_absorption_percent": 1.2}, "ground_state": {"method": "r²SCAN", "program": "dft", "energy_above_hull_meV_per_atom": 21, "magnetic_order": "none"}, "notes_on_the_results": {"notes": ["Every transition is moved up by 1.15 eV, which makes the least direct gap 3.32 eV, as in HSE06. The band gap in HSE06 is 2.96 eV, and without phonons nothing is absorbed between the two.", "The transition across r²SCAN's least direct gap, at Γ, is forbidden or nearly so: its Kane energy 2|p|²/m is under 0.01 eV. The first transition at that point whose mean Kane energy is 1 eV or more lies 0.72 eV higher.", "The polarisations' onsets lie close together: their spread, from where one reaches 1 per μm to where all do, is 0.01 eV.", "Up to 10 eV, the mean ε₂, smoothed by 0.1 eV, has peaks of 0.55 at 3.7 eV, 3.1 at 4.5 eV, 9.6 at 8.4 eV and 5.2 at 9.6 eV.", "Sunlight (AM1.5G) offers 2.1 mA/cm² above the band gap of 2.96 eV, of which a film 500 nm thick on a mirror, with no reflection at its front, absorbs 0.5 by direct transitions. With only the radiative loss of a perfect absorber with that gap, a film's efficiency would be 1.2%. With so indirect a gap a real film also absorbs with a phonon's help, as silicon does, and could be far more efficient.", "Spin–orbit coupling, which is left out, widens the least direct gap by 0.06 eV, and may move the onsets by as much."]}, "run_times": {"this_property": ["HSE06 single point (10 atoms, 4×4×4 k-mesh): 8 s on 16 vCPUs (Intel Xeon).", "r²SCAN single point with independent-particle optics, 2 runs (10 atoms, 98 k-points): 7 s (1 k-point for the optics, 26 empty bands) and 2.0 min (46 empty bands, k·p interpolation between the k-points) on 4 vCPUs (AMD EPYC).", "Together these used 10 vCPU-minutes."]}}